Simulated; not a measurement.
{"formula": "Zr", "space_group": "P6_3/mmc", "property": "dilute substitutional solute", "of": {"solute": "Sn"}, "method": {"name": "r²SCAN supercell, relaxed in a fixed cell and corrected for its strain", "program": "dft", "known_error": "In pure non-magnetic metals, plain r²SCAN missed 22 measured heats of solution by 0.13 eV on average and up to 0.5, 32 changes of volume by 0.6 Å³ and up to 3.8, with transition metals' the worst, and 18 bindings with a vacancy by 0.07 eV and up to 0.2, and all three heats at saturation were 0.3 to 0.7 eV too high."}, "notes": ["One atom of Sn took the place of one of Zr in a supercell of 48 atoms that repeats every 10.3 Å, and the atoms were relaxed in the fixed cell.", "No site between the atoms was calculated. Each relaxation kept its starting symmetry, so a lower form with less would have been missed. Zero-point motion and the entropy of vibrations are left out."], "structure": {"cell": {"a": 3.246, "c": 5.153}, "sites": [["Zr", "2c", "1/3", "2/3", 0.25]], "relaxed_in": "r²SCAN", "starting_structure": "a measured one from the Crystallography Open Database"}, "values": {"replaces": "Zr", "heat_of_solution_from_its_element_eV": -1.32, "heat_of_solution_at_saturation_eV": 0.37, "change_of_volume_Å3_per_solute_atom": -4.2, "strongest_binding_with_a_neighbouring_vacancy_eV": 0.12}, "ground_state": {"method": "r²SCAN", "program": "dft", "energy_above_hull_meV_per_atom": 12, "magnetic_order": "none"}, "notes_on_the_results": {"notes": ["Its heat of solution is −1.32 eV, counted from grey Sn (space group Fd-3m), so dissolving it gives off heat. At saturation the heat is 0.37 eV, with a chemical potential, counted from the element at 0 K, of −1.69 eV for Sn, in equilibrium with solid Zr₅Sn₃ from the Materials Project. The higher that is, the less dissolves. r²SCAN puts grey tin about 0.1 eV too low beside the metal, which raises a heat that is counted from it.", "Relaxing moves the nearest atoms: 12 Zr by 0.03 Å inwards on average. By the cell's stress and the host's bulk modulus, each atom of Sn would shrink the crystal by 4.2 Å³, or 18% of a mean atom's volume. No moment was put on the solute.", "Its binding energy with a vacancy of Zr at 3.19 Å is 0.12 eV, so they attract. There the Sn moves 0.01 Å towards the empty site. With other neighbours it is 0.04 eV for Zr at 3.25 Å. Each is counted from the solute and the vacancy in cells of their own, with every cell corrected for its strain.", "The remaining notes are on the crystal's structure and ground state.", "r²SCAN puts another form of this element lower, and its energy above the hull is measured from that."]}, "run_times": {"this_property": ["Choice of a supercell: 3 s on 16 vCPUs (AMD EPYC).", "r²SCAN single point, 3 runs (2 atoms, 3,600 k-points): 5 to 8 s each on 4 vCPUs (AMD EPYC), summing to 20 s.", "r²SCAN single point, 8 runs: from 60 s (48 atoms, 3×3×3 k-mesh, spin-polarised) to 5.8 min (47 atoms, 3×3×3 k-mesh, spin-polarised) on 16 vCPUs (AMD EPYC), summing to 23 min.", "r²SCAN relaxation in a fixed cell, 8 runs (3×3×3 k-mesh): from 42 s (48 atoms, 5 steps) to 86 s (47 atoms, 6 steps) on 16 vCPUs (AMD EPYC), summing to 7.9 min.", "Together these used 8.3 vCPU-hours.", "Its runs, timed or not, include those on the perfect crystal, but not any shared ones behind its elements' energies and its competing phases."]}}